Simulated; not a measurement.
{"formula": "KTaO3", "space_group": "Pm-3m", "property": "the elastic constants, and the bulk, shear and Young's moduli", "method": {"name": "small strains, starting from the crystal as relaxed in vdW-DF-cx", "program": "VASP 6.6.1", "run_in": "vdW-DF-cx", "as_run": ["VASP strained the relaxed crystal, in vdW-DF-cx."], "in_general": "The cell is strained slightly along each independent direction, its atoms are relaxed, and the elastic constants are read from the stresses, in the ground state's own method and magnetic order. The moduli are Hill's means for a dense polycrystal at 0 K. They say how a perfect crystal gives at first, and nothing of when it yields or breaks. Our DFT code, VASP or ABINIT gives the forces and stresses, and our own scripts fit the constants to them. Outside our DFT code they also relax the atoms, and they correct VASP's stress for its cutoff."}, "notes": ["VASP strained the relaxed crystal, in vdW-DF-cx."], "structure": {"cell": {"a": 3.994}, "sites": [["K", "1a", 0, 0, 0], ["Ta", "1b", 0.5, 0.5, 0.5], ["O", "3c", 0, 0.5, 0.5]], "relaxed_in": "vdW-DF-cx", "starting_structure": "a measured one from the Crystallography Open Database"}, "values": {"bulk_modulus_in_GPa": 201, "shear_modulus_in_GPa": 129, "Young's_modulus_in_GPa": 320}, "notes_on_the_results": {"notes": ["Elastic constants in GPa (atoms relaxed under strains of about 1%): C₁₁ = 452, C₁₂ = 76.1, C₄₄ = 100.", "A polycrystal, by Hill's mean: bulk modulus 201 GPa, shear modulus 129 GPa, Young's modulus 320 GPa, Poisson's ratio 0.24."]}, "run_times": {"this_calculation": ["The learned potential PET-OMat, finite-difference Hessian to precondition DFT's relaxation, 2 runs (5 atoms): 1 s each on 4 vCPUs (AMD EPYC).", "VASP, vdW-DF-cx relaxation in a fixed cell for the elastic constants, 2 runs (5 atoms, 250 k-points, 1 step): 28 to 36 s each on 16 vCPUs.", "Together these used 17 vCPU-minutes."]}}